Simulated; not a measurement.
{"formula": "Cs2FeTiS4", "space_group": "Fddd", "property": "refractive index and optical absorption", "method": {"name": "r²SCAN+rVV10 by independent particles, moved to HSE06's gap, without excitons, local fields, phonons or spin–orbit coupling", "program": "dft", "known_error": "We have no test on magnets, and in our tests on 54 other crystals with direct gaps over 1.2 eV, it missed the refractive index measured below the gap by 3% on average."}, "notes": ["HSE06 can open a false gap in a magnetic chalcogenide, pnictide or intermetallic compound of V, Cr, Fe, Co or Ni that is really a metal, or make a real gap far too wide: in one of our tests three times the measured one.", "The onsets share the error of HSE06's gap. In our tests on 44 magnetic insulators of 3d metals, HSE06 missed the measured gap, mostly an edge of absorption, by 0.7 eV on average, and was usually too wide.", "Coordinates of k are in the reciprocal axes of the conventional cell.", "The remaining notes are on the crystal's structure and ground state.", "r²SCAN's large moments can open a gap in a chalcogenide or pnictide of Fe, Co or Ni that is really a metal, as FeSe is, though a real gap may also be over twice as wide.", "r²SCAN+rVV10 can choose the wrong magnetic order, or give one to a crystal that really has none.", "r²SCAN puts the magnetic metals Cr, Fe and Co too low in energy beside many of their compounds, so this crystal's energy above the hull may be too high."], "caution": "Some of these results are doubtful; see the notes after them.", "values": {"refractive_index_at_long_wavelengths": 2.07, "electronic_permittivity": 4.3, "refractive_index_at_589_nm": 2.37, "refractive_index_at_589_nm_by_polarisation": {"along a": 2.94, "along b": 2.04, "along c": 2.0}, "birefringence_at_long_wavelengths": 0.368, "birefringence_at_589_nm": 0.948, "abbe_number": null, "onset_of_direct_absorption_at_1_per_μm_eV": 2.28, "onset_above_band_gap_eV": 0.18, "onset_of_direct_absorption_at_10_per_μm_eV": 2.28, "direct_absorption_at_589_nm_per_μm": 0, "efficiency_of_an_ideal_solar_cell_0.5_μm_thick_by_direct_absorption_percent": 9.0}, "structure": {"origin_choice": 2, "cell": {"a": 5.586, "b": 14.033, "c": 24.469}, "sites": [["Cs", "16g", 0.125, 0.125, 0.3005], ["Fe", "8a", 0.125, 0.125, 0.125], ["Ti", "8b", 0.125, 0.125, 0.625], ["S", "32h", 0.1226, 0.2815, 0.8239]], "relaxed_in": "r²SCAN+rVV10", "starting_structure": "a guess, made by putting other elements into another crystal's structure, and relaxing or resizing it with learned potentials"}, "ground_state": {"method": "r²SCAN+rVV10", "program": "dft", "energy_above_hull_meV_per_atom": 2, "magnetic_order": "antiferromagnetic"}, "notes_on_the_results": {"notes": ["Every transition is moved up by 1.72 eV, which makes the least direct gap 2.28 eV, as in HSE06. The band gap in HSE06 is 2.10 eV, and without phonons nothing is absorbed between the two.", "The transition across r²SCAN+rVV10's least direct gap, at a point near k = (0.45, 0.94, 0.05), is weak: its Kane energy 2|p|²/m is 0.07 eV, as a mean over polarisations (0.22 along a, 0.00 along b and 0.00 along c). No transition at that point up to 3.0 eV higher has a mean Kane energy of 1 eV. But absorption is strong just above that gap, so the transition across the least direct gap doesn't describe the edge.", "Some polarisation reaches 1 per μm at 2.28 eV, and each has done so by 2.82 eV. But they don't all reach it at once until 3.48 eV. By axis, it is first reached at 2.28 eV along a, 2.28 eV along b and 2.81 eV along c.", "Up to 9 eV, the mean ε₂, smoothed by 0.1 eV, has 5 peaks, of which the lowest in energy and the most prominent are 1.5 at 3.6 eV, 4.4 at 4.9 eV, 5.0 at 6.0 eV and 4.0 at 6.9 eV.", "The mean index doesn't rise from 656 nm to 486, where it is 2.23 and 1.86, so it has no Abbe number.", "Sunlight (AM1.5G) offers 12.6 mA/cm² above the band gap of 2.10 eV, of which a film 500 nm thick on a mirror, with no reflection at its front, absorbs 5.5 by direct transitions. With only the radiative loss of a perfect absorber with that gap, a film's efficiency would be 9.0%. That is as uncertain as the absorption near the edge.", "The shift exceeds the gap that it corrects, so the strength of the absorption near the edge is uncertain. Where that absorption is strong, the index is uncertain too, even at long wavelengths. In a magnet one shift for all transitions is crude, and those within an ion's own shell, which colour many such crystals, are missing."]}, "run_times": {"this_property": ["HSE06 single point with band energies (16 atoms, 24 k-points, bands at 2 k-points, spin-polarised): 46 s on 16 vCPUs (AMD EPYC).", "r²SCAN+rVV10 single point with independent-particle optics (16 atoms, 80 k-points, 40-point k-mesh for the optics, 174 bands, k·p interpolation between the k-points, spin-polarised): 2.4 min on 16 vCPUs (Intel Xeon).", "r²SCAN+rVV10 single point with independent-particle optics (16 atoms, 80 k-points, 1 k-point for the optics, 46 empty bands, spin-polarised): 2.6 min on 16 vCPUs (Intel Xeon).", "Together these used 91 vCPU-minutes."]}}